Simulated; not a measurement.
{"material": "Al0.83Sc0.17N with In on 16.7% of the cation sites, stress-free", "series": ["Wurtzites with 8 In on cation sites, in a cell of 48 formula units, stress-free: the host changes", "Al0.83Sc0.17N with 8 X on cation sites, in a cell of 48 formula units, stress-free: the element X changes", "Al0.83Sc0.17N with n In on cation sites, in a cell of 48 formula units, stress-free: the number n changes"], "method": "Plane-wave PAW DFT in our DFT code, with static nuclei, in a neutral periodic cell of 48 formula units, Al32Sc8In8N48. Structures were searched with the learned potential PET-MAD, which also proposed the steps, and relaxed on r²SCAN+rVV10's forces at the k-point (¼, ¼, ¼). Values in r²SCAN, PBEsol and LDA are each relaxed again in that functional, on its own lattice, and HSE06's are single points on the r²SCAN+rVV10 structures. Energies, gaps and charges are taken on four k-points that include Γ, after a search for lower electronic states, which also tries spin in the main method, and in the others if the gap is narrow. A gap is between the last filled and the first empty level there, a defect's included. The smooth cutoff is centred at 570 eV, or 510 eV in HSE06. The cell's size and c/a are free, and it keeps its hexagonal or cubic shape. The cations are in one fixed quasi-random arrangement. Coordinations are Hoppe's effective ones, with their weighted bond lengths. The layered structure is the wurtzite's own cell, relaxed with each column's mean buckling held at zero, so it needn't be a minimum. Rock salt and zinc blende have a quasi-random arrangement of their own. Two cells' levels are lined up by the mean electrostatic potential at their N atoms. There is no vibrational, surface or interface energy.", "known_errors": ["The checks against measurements give mean differences, for r²SCAN+rVV10 unless another method is named. Our marks were set beforehand. A value's is in brackets, and changes between compositions or stresses have to be within 50% of their size, with 80% going the right way.", "The lattice constant a, against AlScN and GaScN films: 0.8% off on 13 values (mark 1%); the changes are 31% off; 9 of 9 go the right way. This met our marks.", "The ratio c/a, against AlScN, AlBN, GaScN and ZnMgO films: 0.9% off on 20 values (mark 1.5%); the changes are 33% off; 12 of 12 go the right way. This met our marks.", "The HSE06 gap, against AlScN, AlBN, AlYN and ZnMgO films: 12% off on 13 values (mark 10%); the changes are 39% off; 7 of 8 go the right way. This missed our marks.", "The dopant's share past which rock salt is lower than wurtzite, against where it first appears in films: 33% off on 4 values (mark 25%). This missed our marks. It's 49% against 35 to 40% in AlScN, 37% against 58% in ZnMgO, and 19% against 30% in AlCrN.", "Other dopants weren't checked, nor the effects of vacancies or strain.", "VASP's r²SCAN+rVV10 differs by 1% on 7 energies (of 339 meV per formula unit on average).", "In undoped crystals, on 33 energies (of 350 meV per formula unit on average), the differences from the RPA are 3% for r²SCAN+rVV10, 5% for r²SCAN, 9% for PBEsol, 6% for LDA and 4% for HSE06.", "A doped cell's stress-free phases are searched twice, the second time harder. So a lower form may remain.", "Another quasi-random arrangement of the dopants changed 36 energies between phases by 5% on average, and 27 meV per formula unit at most."], "energy_over_the_wurtzite_phase_meV_per_formula_unit": {"layered hexagonal (held flat)": {"r²SCAN+rVV10": 216.9, "r²SCAN": 227.4, "PBEsol": 183.1, "LDA": 181.2, "HSE06": 218.4, "methods_agree_on_the_sign": "yes"}, "rock salt": {"r²SCAN+rVV10": 308.0, "r²SCAN": 354.8, "PBEsol": 240.3, "LDA": 228.1, "HSE06": 327.6, "methods_agree_on_the_sign": "yes"}, "zinc blende": {"r²SCAN+rVV10": 61.2, "r²SCAN": 61.2, "PBEsol": 54.1, "LDA": 54.5, "HSE06": 65.1, "methods_agree_on_the_sign": "yes"}}, "lowest_of_these": {"r²SCAN+rVV10": "wurtzite", "r²SCAN": "wurtzite", "PBEsol": "wurtzite", "LDA": "wurtzite", "HSE06": "wurtzite"}, "changes": {"from": "AlN with Sc on 16.7% of the cation sites, stress-free", "the layered hexagonal (held flat) phase's energy over the wurtzite phase's, in meV per formula unit": {"r²SCAN+rVV10": 74.2, "r²SCAN": 74.1, "PBEsol": 77.8, "LDA": 83.2, "HSE06": 77.8, "methods_agree_on_the_sign": "yes"}, "the rock salt phase's energy over the wurtzite phase's, in meV per formula unit": {"r²SCAN+rVV10": 101.6, "r²SCAN": 104.7, "PBEsol": 121.9, "LDA": 128.5, "HSE06": 123.3, "methods_agree_on_the_sign": "yes"}, "the zinc blende phase's energy over the wurtzite phase's, in meV per formula unit": {"r²SCAN+rVV10": -14.9, "r²SCAN": -14.6, "PBEsol": -16.6, "LDA": -18.1, "HSE06": -15.2, "methods_agree_on_the_sign": "yes"}, "the wurtzite phase's gap, in eV": {"r²SCAN+rVV10": -1.05, "r²SCAN": -1.06, "PBEsol": -1.04, "LDA": -0.85, "HSE06": -1.19, "methods_agree_on_the_sign": "yes"}, "the wurtzite phase's last filled and first empty levels, in eV": {"HSE06": [0.38, -0.82]}}, "phases": {"wurtzite": {"search": "PET-MAD relaxed 51 starts, of which 51 kept this phase, and r²SCAN+rVV10 refined 2.", "r²SCAN+rVV10": {"a_A": 3.244, "c_A": 5.144, "c_over_a": 1.586, "mean_u": 0.3846, "least_and_most_buckling_of_a_column_A": [0.4, 0.71], "volume_per_cation_site_A3": 23.43, "by_element": {"Al": {"coordination": 4.0, "bond_A": 1.907, "bader_charge_e": 2.49}, "In": {"coordination": 4.0, "bond_A": 2.125, "bader_charge_e": 1.53}, "Sc": {"coordination": 4.0, "bond_A": 2.077, "bader_charge_e": 1.9}, "N": {"coordination": 3.7, "bond_A": 1.947, "bader_charge_e": -2.23}}}, "r²SCAN": {"a_A": 3.248, "c_A": 5.154}, "PBEsol": {"a_A": 3.248, "c_A": 5.147}, "LDA": {"a_A": 3.222, "c_A": 5.104}, "gap_eV": {"r²SCAN+rVV10": 3.21, "r²SCAN": 3.22, "PBEsol": 2.7, "LDA": 2.88, "HSE06": 3.97}}, "layered hexagonal (held flat)": {"r²SCAN+rVV10": {"a_A": 3.429, "c_A": 4.38, "c_over_a": 1.277, "mean_u": 0.5, "least_and_most_buckling_of_a_column_A": [0.0, 0.0], "volume_per_cation_site_A3": 22.3, "by_element": {"Al": {"coordination": 4.3, "bond_A": 1.966, "bader_charge_e": 2.51}, "In": {"coordination": 4.8, "bond_A": 2.164, "bader_charge_e": 1.63}, "Sc": {"coordination": 4.8, "bond_A": 2.107, "bader_charge_e": 1.89}, "N": {"coordination": 4.3, "bond_A": 2.011, "bader_charge_e": -2.26}}}, "r²SCAN": {"a_A": 3.433, "c_A": 4.39}, "PBEsol": {"a_A": 3.436, "c_A": 4.374}, "LDA": {"a_A": 3.409, "c_A": 4.332}, "gap_eV": {"r²SCAN+rVV10": 2.48, "r²SCAN": 2.49, "PBEsol": 2.0, "LDA": 2.19, "HSE06": 3.2}, "last_filled_and_first_empty_levels'_shifts_from_the_wurtzite_phase_eV": {"HSE06": [1.02, 0.26]}}, "rock salt": {"search": "PET-MAD relaxed 51 starts, of which 51 kept this phase, and r²SCAN+rVV10 refined 2.", "r²SCAN+rVV10": {"a_A": 4.244, "volume_per_cation_site_A3": 19.12, "by_element": {"Al": {"coordination": 5.7, "bond_A": 2.063, "bader_charge_e": 2.52}, "Sc": {"coordination": 5.9, "bond_A": 2.179, "bader_charge_e": 1.91}, "In": {"coordination": 5.9, "bond_A": 2.22, "bader_charge_e": 1.69}, "N": {"coordination": 5.6, "bond_A": 2.1, "bader_charge_e": -2.28}}}, "r²SCAN": {"a_A": 4.251}, "PBEsol": {"a_A": 4.247}, "LDA": {"a_A": 4.212}, "gap_eV": {"r²SCAN+rVV10": 2.73, "r²SCAN": 2.74, "PBEsol": 2.3, "LDA": 2.23, "HSE06": 3.63}, "last_filled_and_first_empty_levels'_shifts_from_the_wurtzite_phase_eV": {"HSE06": [0.78, 0.44]}}, "zinc blende": {"search": "PET-MAD relaxed 51 starts, of which 51 kept this phase, and r²SCAN+rVV10 refined 2.", "r²SCAN+rVV10": {"a_A": 4.547, "volume_per_cation_site_A3": 23.51, "by_element": {"Al": {"coordination": 4.0, "bond_A": 1.91, "bader_charge_e": 2.49}, "Sc": {"coordination": 4.0, "bond_A": 2.068, "bader_charge_e": 1.87}, "In": {"coordination": 4.0, "bond_A": 2.129, "bader_charge_e": 1.5}, "N": {"coordination": 3.8, "bond_A": 1.951, "bader_charge_e": -2.22}}}, "r²SCAN": {"a_A": 4.554}, "PBEsol": {"a_A": 4.552}, "LDA": {"a_A": 4.514}, "gap_eV": {"r²SCAN+rVV10": 3.16, "r²SCAN": 3.17, "PBEsol": 2.66, "LDA": 2.83, "HSE06": 3.91}, "last_filled_and_first_empty_levels'_shifts_from_the_wurtzite_phase_eV": {"HSE06": [-0.11, -0.16]}}}, "r²SCAN+rVV10_structure_of_the_wurtzite_phase": {"cell_A": [[9.731, 0.0, 0.0], [0.0, 11.237, 0.0], [0.0, 0.0, 10.287]], "fractional_positions": {"Al": "0.0061 0.0005 0.0017; 0.1664 0.2452 0.0049; 0.9984 0.1608 0.2464; 0.1662 0.4083 0.2462; 0.9979 0.0000 0.4983; 0.9997 0.1570 0.7541; 0.0083 0.5000 0.0046; 0.1655 0.7562 0.9978; 0.1635 0.9252 0.2480; 0.0004 0.5012 0.5024; 0.1633 0.7570 0.5048; 0.0033 0.6744 0.7553; 0.1630 0.9214 0.7522; 0.3274 0.9992 0.0017; 0.4968 0.2486 0.0029; 0.3366 0.1668 0.2430; 0.4994 0.4042 0.2556; 0.5056 0.2466 0.4965; 0.3350 0.1572 0.7574; 0.3306 0.4947 0.0150; 0.4931 0.7567 0.0051; 0.4995 0.9243 0.2455; 0.4952 0.7534 0.4978; 0.4933 0.9214 0.7565; 0.8385 0.2451 0.0019; 0.6667 0.1658 0.2472; 0.8336 0.2470 0.4992; 0.6670 0.1638 0.7528; 0.8413 0.7572 0.0002; 0.8361 0.9269 0.2443; 0.6656 0.4946 0.4968; 0.8428 0.9209 0.7585", "In": "0.1658 0.2441 0.4966; 0.1676 0.4131 0.7573; 0.0045 0.6713 0.2480; 0.6681 0.0043 0.5054; 0.8388 0.4096 0.7469; 0.6640 0.4965 0.0023; 0.8329 0.7496 0.5019; 0.6639 0.6745 0.7525", "Sc": "0.3327 0.9976 0.4952; 0.4960 0.4054 0.7438; 0.3298 0.6735 0.2394; 0.3320 0.5036 0.4817; 0.3305 0.6731 0.7503; 0.6664 0.0015 0.9894; 0.8376 0.4078 0.2509; 0.6633 0.6728 0.2438", "N": "0.0026 0.0031 0.1862; 0.1652 0.2433 0.1928; 0.9839 0.1576 0.4318; 0.1502 0.4206 0.4298; 0.0003 0.9999 0.6882; 0.1674 0.2297 0.7050; 0.0018 0.1637 0.9415; 0.1691 0.4125 0.9640; 0.0128 0.4927 0.1846; 0.1688 0.7731 0.1774; 0.0163 0.6600 0.4521; 0.1519 0.9151 0.4347; 0.0038 0.5186 0.6855; 0.1553 0.7627 0.6919; 0.0034 0.6655 0.9444; 0.1659 0.9194 0.9388; 0.3314 0.0039 0.1911; 0.5021 0.2451 0.1876; 0.3517 0.1693 0.4256; 0.5105 0.4060 0.4417; 0.3300 0.9984 0.7009; 0.4995 0.2265 0.6833; 0.3334 0.1640 0.9458; 0.4793 0.4083 0.9470; 0.3351 0.4844 0.2034; 0.4967 0.7683 0.1849; 0.3277 0.6857 0.4456; 0.5011 0.9071 0.4282; 0.3369 0.5043 0.6805; 0.4938 0.7710 0.6809; 0.3317 0.6623 0.9625; 0.4823 0.9131 0.9401; 0.6655 0.0040 0.1954; 0.8342 0.2328 0.1850; 0.6698 0.1819 0.4325; 0.8368 0.4154 0.4575; 0.6686 0.9969 0.7216; 0.8357 0.2275 0.6848; 0.6666 0.1841 0.9366; 0.8535 0.4086 0.9566; 0.6556 0.4913 0.2088; 0.8330 0.7691 0.1830; 0.6475 0.6576 0.4480; 0.8455 0.9241 0.4280; 0.6618 0.4982 0.6817; 0.8485 0.7623 0.7080; 0.6658 0.6855 0.9622; 0.8512 0.9166 0.9415"}}, "run_times": ["one phase's search with PET-MAD, and its r²SCAN+rVV10 relaxations in our DFT code, 6 runs (96 atoms): 93 to 227 s each on 8 vCPUs (AMD EPYC).", "one route's r²SCAN+rVV10 relaxations and elastic bands in our DFT code, with starts and steps from PET-MAD (96 atoms): 630 s on 8 vCPUs (AMD EPYC).", "r²SCAN+rVV10 single points in our DFT code, with a search for lower electronic states and Bader charges (96 atoms): 290 s on 16 vCPUs (AMD EPYC).", "the phases, bands and saddle relaxed again in r²SCAN, in our DFT code, with steps from PET-MAD (96 atoms): 342 s on 8 vCPUs (AMD EPYC).", "r²SCAN single points in our DFT code, with a search for lower electronic states (96 atoms): 117 s on 16 vCPUs (AMD EPYC).", "the phases, bands and saddle relaxed again in PBEsol, in our DFT code, with steps from PET-MAD (96 atoms): 247 s on 8 vCPUs (AMD EPYC).", "PBEsol single points in our DFT code, with a search for lower electronic states (96 atoms): 32 s on 16 vCPUs (AMD EPYC).", "the phases, bands and saddle relaxed again in LDA, in our DFT code, with steps from PET-MAD (96 atoms): 316 s on 8 vCPUs (AMD EPYC).", "LDA single points in our DFT code, with a search for lower electronic states (96 atoms): 22 s on 16 vCPUs (AMD EPYC).", "HSE06 single points in our DFT code, with a search for lower electronic states (96 atoms): 40 s on one H200."]}